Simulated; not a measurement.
{"formula": "Hf3AuIn2", "space_group": "P4/mmm", "property": "Bader charges", "method": {"name": "r²SCAN, with Bader's analysis of the density", "program": "our DFT code", "known_error": "In our tests on over 100 crystals, our DFT code's and VASP's mean charges of an element differed by 0.01 e in the median, and by about 0.3 e at most, in perchlorates, where our DFT code's match a calculation with all the electrons."}, "notes": ["Sites are numbered by element in the order of the structure's list, and are given only where an element's atoms differ by 0.05 e or more.", "A Bader charge is not an oxidation state: in a salt it's usually smaller, and in an alloy it also counts how the atoms share the space.", "Our own script averages the atoms' charges, and gives any maximum of the density on a bond between two like atoms of a non-metal or metalloid to those atoms.", "Electrons between the atoms, as in an electride, count as an atom's unless the density has a maximum there.", "The values leave out spin–orbit coupling."], "values": {"mean_charges_e": {"Hf": 1.02, "Au": -1.45, "In": -0.81}, "charges_of_unlike_sites_e": {"Hf1": 0.79, "Hf2": 1.14}, "mean_basin_volumes_Å3": {"Hf": 17.2, "Au": 23.4, "In": 24.2}}, "structure": {"cell": {"a": 3.099, "c": 12.836}, "sites": [["Hf", "1a", 0, 0, 0], ["Hf", "2g", 0, 0, 0.3464], ["Au", "1d", 0.5, 0.5, 0.5], ["In", "2h", 0.5, 0.5, 0.1733]], "relaxed_in": "r²SCAN", "starting_structure": "a calculated one from the Alexandria database"}, "ground_state": {"method": "r²SCAN", "program": "our DFT code", "energy_above_hull_meV_per_atom": 43, "magnetic_order": "none"}, "run_times": {"this_property": ["Our DFT code, r²SCAN single point with Bader charges (6 atoms, 726 k-points): 24 s on 4 vCPUs (AMD EPYC)."]}}